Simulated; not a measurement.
{"formula": "C12H19Cl3N2O", "space_group": "P1", "property": "relaxed structure and formation energy", "method": {"name": "r²SCAN+rVV10", "program": "dft", "known_error": "On molecular and organic crystals with hydrogen in our tests, none with a Hubbard U, it put 14 formation energies 0.1 eV per atom below their measured enthalpies, and made volumes 5% too small, on average. Its competing phases and elements may have used any of our builds. Put on one zero, their energies agreed within 0.13 meV per atom in nine of ten, but about one magnetic run in fifty ended in another state."}, "notes": ["The hull is built from a list of measured and predicted phases of these elements, in the same method. Most of those were relaxed by a learned potential and then loosely by DFT, which in a few left the potential's cell as it was.", "The formation energy leaves out zero-point energy, which matters with so much hydrogen, and in our tests those of compounds rich in N–H bonds lay 0.06 to 0.19 eV per atom below their measured enthalpies.", "The cohesive energy is relative to free atoms, and not to free molecules.", "An organic compound can lie far above the hull and still keep, since its bonds change only over high barriers.", "The groups are judged by their atoms' distances, and leave out bonds to metals.", "A label such as C1 counts that element's sites, in the structure's order.", "The formation energy is relative to graphite, H₂ molecules, O₂ molecules, N₂ molecules and Cl₂ molecules.", "Our list of phases has no other structure of this formula, so none was compared.", "In a crystal of molecules, the gap in r²SCAN+rVV10 was typically 35 to 45% narrower than by G₀W₀ in our tests."], "values": {"formation_energy_eV_per_atom": -0.254, "energy_above_hull_meV_per_atom": 175, "cohesive_energy_eV_per_atom": 4.4, "band_gap_eV": 3.81, "gap_is_direct": false, "least_direct_gap_eV": 3.82, "density_g_per_cm3": 1.47, "volume_Å3_per_atom": 9.55, "magnetic_order": "none", "covalent_groups_of_non_metals_per_formula_unit": {"C12H19Cl2N2O": 1}, "dimensions_of_bonding": 0, "is_polar": true, "nearest_neighbours_Å": {"H–O": 0.98, "H–N": 1.01, "C–H": 1.08, "C–N": 1.37, "C–C": 1.38, "C–Cl": 1.73, "H–Cl": 2.08}, "neighbours": {"C1, C2, C13, C14, C15 and C16": "3 H at 1.09 Å and 1 C at 1.52 Å", "C3 and C4": "1 N at 1.37 to 1.39 Å and 2 C at 1.40 Å", "C5, C12, C17 and C24": "1 H at 1.08 to 1.09 Å and 2 C at 1.38 to 1.39 Å (C–C–C 120°)", "C6 and C23": "3 C at 1.39 to 1.52 Å", "C7, C10, C19 and C22": "2 C at 1.38 to 1.40 Å (122 to 123° apart) and 1 Cl at 1.73 to 1.74 Å", "C8 and C21": "1 H at 1.09 to 1.10 Å, 1 O at 1.41 to 1.43 Å and 2 C at 1.51 to 1.53 Å", "C9 and C20": "2 H at 1.09 Å (110° apart), 1 N at 1.48 to 1.49 Å and 1 C at 1.53 Å (N–C–C 110 to 111°)", "C11 and C18": "3 C at 1.52 Å and 1 N at 1.52 to 1.53 Å", "H1, H3, H4, H5, H6, H9, H11, H12, H13, H14, H15, H17, H19, H20, H21, H22, H23, H24, H26, H27, H28, H29, H30, H31, H34, H35, H36 and H37": "1 C at 1.08 to 1.10 Å", "H2": "1 N at 1.01 Å, facing 1 O at 2.22 Å (N–H···O 118°)", "H7 and H18": "1 O at 0.98 to 0.99 Å, facing 1 Cl at 2.14 to 2.20 Å (O–H···Cl 162 to 164°)", "H8 and H33": "1 N at 1.04 to 1.05 Å, facing 1 N at 1.86 to 1.92 Å (N–H···N 177°)", "H10 and H32": "1 N at 1.02 Å, facing 1 Cl at 2.56 to 2.59 Å (N–H···Cl 132 to 136°)", "H16 and H25": "1 N at 1.05 Å, facing 1 Cl at 2.08 to 2.09 Å (N–H···Cl 158 to 160°)", "H38": "1 N at 1.02 Å, facing 1 O at 1.93 Å (N–H···O 163°)", "O1 and O2": "1 H at 0.98 to 0.99 Å and 1 C at 1.41 to 1.43 Å", "N1 and N4": "2 H at 1.01 to 1.02 Å (110 to 111° apart) and 1 C at 1.37 to 1.39 Å", "N2 and N3": "2 H at 1.04 to 1.05 Å (108 to 109° apart) and 2 C at 1.48 to 1.53 Å (C–N–C 117°)", "Cl1, Cl2, Cl5 and Cl6": "1 C at 1.73 to 1.74 Å", "Cl3": "2 H at 2.08 and 2.14 Å (152° apart)", "Cl4": "1 H at 2.09 Å"}, "lowest_mixture_of_other_formulas": [{"formula": "NH4Cl", "space_group": "P-43m", "share_of_atoms": 0.324, "formation_energy_eV_per_atom": -0.706, "structure_is_from": "the Materials Project"}, {"formula": "CH4", "space_group": "I-43m", "share_of_atoms": 0.27, "formation_energy_eV_per_atom": -0.258, "structure_is_from": "the Materials Project"}, {"formula": "C", "share_of_atoms": 0.27}, {"formula": "(H3O)Cl", "space_group": "R3m", "share_of_atoms": 0.135, "formation_energy_eV_per_atom": -0.969, "structure_is_from": "the Materials Project"}], "energy_above_that_mixture_meV_per_atom": 175}, "structure": {"cell": {"a": 6.847, "b": 9.072, "c": 11.712, "alpha": 76.67, "beta": 88.15, "gamma": 86.66}, "sites": [["C", "1a", 0, 0, 0], ["C", "1a", 0.0058, 0.474, 0.9117], ["C", "1a", 0.0077, 0.3306, 0.6008], ["C", "1a", 0.0085, 0.1444, 0.3094], ["C", "1a", 0.0791, 0.0571, 0.6589], ["C", "1a", 0.1025, 0.4484, 0.2975], ["C", "1a", 0.1285, 0.2042, 0.652], ["C", "1a", 0.1424, 0.6126, 0.2937], ["C", "1a", 0.1734, 0.6969, 0.166], ["C", "1a", 0.1842, 0.1804, 0.3526], ["C", "1a", 0.2115, 0.9645, 0.0374], ["C", "1a", 0.2314, 0.3285, 0.3478], ["C", "1a", 0.3075, 0.1068, 0.051], ["C", "1a", 0.3311, 0.8911, 0.9519], ["C", "1a", 0.6746, 0.5835, 0.9589], ["C", "1a", 0.6987, 0.371, 0.8563], ["C", "1a", 0.7769, 0.1525, 0.5636], ["C", "1a", 0.7952, 0.5116, 0.8729], ["C", "1a", 0.8292, 0.2993, 0.5582], ["C", "1a", 0.8449, 0.7792, 0.7464], ["C", "1a", 0.851, 0.8691, 0.6189], ["C", "1a", 0.8852, 0.2689, 0.2572], ["C", "1a", 0.9018, 0.03, 0.6142], ["C", "1a", 0.9284, 0.4174, 0.2516], ["H", "1a", 0.005, 0.3944, 0.9972], ["H", "1a", -0.002, 0.5573, 0.5312], ["H", "1a", 0.0093, 0.6642, 0.3267], ["H", "1a", 0.0408, 0.6944, 0.1177], ["H", "1a", 0.0795, 0.5742, 0.9205], ["H", "1a", 0.0917, 0.4222, 0.8496], ["H", "1a", 0.113, 0.7806, 0.5857], ["H", "1a", 0.1234, 0.9041, 0.2152], ["H", "1a", 0.1827, 0.964, 0.6948], ["H", "1a", 0.1957, 0.4936, 0.6123], ["H", "1a", 0.2312, 0.1579, 0.1169], ["H", "1a", 0.2972, 0.644, 0.1266], ["H", "1a", 0.2615, 0.7943, 0.933], ["H", "1a", 0.3051, 0.19, 0.9673], ["H", "1a", 0.3473, 0.9741, 0.8691], ["H", "1a", 0.3603, 0.8549, 0.1884], ["H", "1a", 0.3664, 0.3504, 0.3851], ["H", "1a", 0.4177, 0.6529, 0.3209], ["H", "1a", 0.4596, 0.0789, 0.0766], ["H", "1a", 0.4764, 0.8541, 0.9866], ["H", "1a", 0.5305, 0.6228, 0.9232], ["H", "1a", 0.5477, 0.4003, 0.8291], ["H", "1a", 0.6553, 0.4985, 0.0403], ["H", "1a", 0.6384, 0.1344, 0.528], ["H", "1a", 0.6501, 0.628, 0.7212], ["H", "1a", 0.7066, 0.8695, 0.5813], ["H", "1a", 0.6983, 0.2866, 0.9394], ["H", "1a", 0.745, 0.678, 0.9807], ["H", "1a", 0.7333, 0.8316, 0.795], ["H", "1a", 0.7769, 0.3208, 0.7905], ["H", "1a", 0.8223, 0.509, 0.2165], ["H", "1a", 0.827, 0.9809, 0.2917], ["H", "1a", 0.8868, 0.574, 0.697], ["H", "1a", 0.9155, 0.055, 0.0607], ["H", "1a", 0.926, 0.8983, 0.9951], ["H", "1a", 0.9875, 0.7763, 0.786], ["H", "1a", 0.9985, 0.0762, 0.9129], ["H", "1a", 1.0004, 0.9223, 0.3924], ["O", "1a", 0.2967, 0.6277, 0.3663], ["O", "1a", 0.983, 0.7964, 0.5496], ["N", "1a", 0.0538, 0.4766, 0.5985], ["N", "1a", 0.2173, 0.8576, 0.1585], ["N", "1a", 0.7929, 0.6209, 0.7525], ["N", "1a", 0.9658, -0.0046, 0.3142], ["Cl", "1a", 0.3447, 0.0297, 0.4142], ["Cl", "1a", 0.3513, 0.237, 0.706], ["Cl", "1a", 0.3573, 0.6971, 0.6955], ["Cl", "1a", 0.6527, 0.7807, 0.2169], ["Cl", "1a", 0.6644, 0.233, 0.2022], ["Cl", "1a", 0.6718, 0.4523, 0.4984]], "relaxed_in": "r²SCAN+rVV10", "before_relaxation": {"source": "a measured one from the Crystallography Open Database", "space_group": "P1", "cell": {"a": 6.894, "b": 9.185, "c": 12.07, "alpha": 76.01, "beta": 88.34, "gamma": 86.87}, "sites": [["C", "1a", 0, 0, 0], ["C", "1a", 0.0019, 0.4921, 0.9038], ["C", "1a", 0.0068, 0.341, 0.5982], ["C", "1a", 0.0099, 0.1544, 0.3055], ["C", "1a", 0.0807, 0.0669, 0.6559], ["C", "1a", 0.1005, 0.4548, 0.2928], ["C", "1a", 0.1271, 0.2136, 0.6491], ["C", "1a", 0.1445, 0.6171, 0.29], ["C", "1a", 0.1717, 0.7031, 0.1641], ["C", "1a", 0.1818, 0.1871, 0.3491], ["C", "1a", 0.2122, 0.9682, 0.0381], ["C", "1a", 0.228, 0.3363, 0.3438], ["C", "1a", 0.2994, 0.1118, 0.0505], ["C", "1a", 0.3351, 0.8988, 0.9553], ["C", "1a", 0.6726, 0.5914, 0.9489], ["C", "1a", 0.7047, 0.3817, 0.8492], ["C", "1a", 0.7783, 0.1622, 0.5615], ["C", "1a", 0.7958, 0.5234, 0.8657], ["C", "1a", 0.8295, 0.3049, 0.556], ["C", "1a", 0.8476, 0.7915, 0.7413], ["C", "1a", 0.8539, 0.8796, 0.6171], ["C", "1a", 0.8893, 0.2755, 0.2545], ["C", "1a", 0.903, 0.0412, 0.6102], ["C", "1a", 0.9303, 0.4218, 0.2489], ["H", "1a", 0.0068, 0.4126, 0.9746], ["H", "1a", 0.0215, 0.5355, 0.5339], ["H", "1a", 0.0236, 0.6626, 0.3182], ["H", "1a", 0.0509, 0.7019, 0.1221], ["H", "1a", 0.0531, 0.5835, 0.9175], ["H", "1a", 0.0806, 0.4596, 0.8445], ["H", "1a", 0.0888, 0.7907, 0.5803], ["H", "1a", 0.1356, 0.9008, 0.2037], ["H", "1a", 0.1665, 0.9853, 0.6906], ["H", "1a", 0.1681, 0.4879, 0.6105], ["H", "1a", 0.2138, 0.1599, 0.0989], ["H", "1a", 0.2776, 0.6525, 0.1281], ["H", "1a", 0.2788, 0.8057, 0.9487], ["H", "1a", 0.3133, 0.1804, 0.975], ["H", "1a", 0.3378, 0.9695, 0.8802], ["H", "1a", 0.3432, 0.8618, 0.184], ["H", "1a", 0.346, 0.356, 0.3749], ["H", "1a", 0.3863, 0.6712, 0.3222], ["H", "1a", 0.4273, 0.0878, 0.0856], ["H", "1a", 0.4678, 0.8767, 0.9838], ["H", "1a", 0.5465, 0.6283, 0.9149], ["H", "1a", 0.5651, 0.402, 0.8364], ["H", "1a", 0.6528, 0.5147, 0.0198], ["H", "1a", 0.6574, 0.1454, 0.5321], ["H", "1a", 0.6689, 0.6371, 0.7199], ["H", "1a", 0.72, 0.8825, 0.5865], ["H", "1a", 0.7251, 0.2999, 0.9176], ["H", "1a", 0.7393, 0.6751, 0.9655], ["H", "1a", 0.7515, 0.8408, 0.7847], ["H", "1a", 0.7657, 0.3524, 0.7829], ["H", "1a", 0.8407, 0.5009, 0.2145], ["H", "1a", 0.8594, 0.9936, 0.2949], ["H", "1a", 0.8747, 0.5935, 0.7002], ["H", "1a", 0.9267, 0.0478, 0.0535], ["H", "1a", 0.942, 0.9053, 0.9987], ["H", "1a", 0.9765, 0.7899, 0.7758], ["H", "1a", 0.996, 0.0671, 0.9233], ["H", "1a", 0.9991, 0.9417, 0.3694], ["O", "1a", 0.2911, 0.6331, 0.3616], ["O", "1a", 0.9794, 0.8091, 0.5497], ["N", "1a", 0.0525, 0.4849, 0.5973], ["N", "1a", 0.2201, 0.8623, 0.1564], ["N", "1a", 0.7922, 0.6329, 0.748], ["N", "1a", 0.9726, 0.0035, 0.3097], ["Cl", "1a", 0.3438, 0.0408, 0.4102], ["Cl", "1a", 0.3467, 0.2468, 0.704], ["Cl", "1a", 0.3592, 0.7095, 0.6907], ["Cl", "1a", 0.6519, 0.7874, 0.2139], ["Cl", "1a", 0.6702, 0.2408, 0.1981], ["Cl", "1a", 0.6738, 0.4581, 0.4954]]}}, "measured": ["Measured at 173 K: a = 6.894 Å, b = 9.185 Å, c = 12.070 Å, α = 76.01°, β = 88.34° and γ = 86.87° (Zeitschrift für Kristallographie - New Crystal Structures 220, 180, 2005; COD 8101740). The relaxed volume is 4.6% smaller. In the measured cell, the relaxed fractional coordinates put every atom but H within 0.10 Å of its measured place, and every H within 0.31 Å. A measured place of H is often rough, above all where it was found with X-rays, which hardly see H and put it too near the atom that it is bonded to."], "notes_on_the_results": {"notes": ["DFT reaches this structure both by itself and after a learned potential has taken the relaxation's first steps. No distortion of lower symmetry was looked for, except any that an order of spins or orbitals brings, so the crystal may be unstable against one.", "The strongest bonds, judged by their lengths, form separate C₁₂H₁₉ON₂Cl₂ groups and single Cl atoms, and the shortest contact between those is H–N at 1.86 Å. That joins two of one kind of part, and not parts of different kinds. Between atoms other than H it is O–N at 2.84 Å.", "No moments survive from a start with parallel spins.", "The band gap is indirect, from the zone-boundary point k = (0, 0.5, 0) to a point near k = (0.11, 0.08, −0.11). The least direct gap lies at a point near k = (0.08, −0.49, 0). Here k is in the reciprocal axes of the conventional cell."]}, "run_times": {"relaxation_and_ground_state": ["The learned potential PET-MAD, first guess at the structure, which DFT may not use (74 atoms): 1.9 min on 4 vCPUs (AMD EPYC).", "r²SCAN+rVV10 single point, 2 runs (74 atoms, 18 k-points, spin-polarised): 27 to 55 s each on 16 vCPUs.", "r²SCAN+rVV10 relaxation, 3 runs (74 atoms): from 33 s (12 k-points, 9 steps) to 42 s (18 k-points, 11 steps) on 16 vCPUs (AMD EPYC), summing to 1.9 min.", "r²SCAN+rVV10 single point with band energies, 3 runs (74 atoms, 18 k-points): from 20 s (bands at 15 k-points) to 3.4 min (bands at 84 k-points) on 16 vCPUs, summing to 4.2 min.", "Together these used 2.1 vCPU-hours."]}}